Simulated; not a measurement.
{"formula": "Ag2ZnScF7", "space_group": "Imm2", "property": "orbital make-up of the electronic states", "method": {"name": "r²SCAN, with Löwdin's projections of the states", "program": "our DFT code", "known_error": "In our tests on 61 crystals, our DFT code and VASP agreed within 0.05 eV on a centre and 1 point on a share nine times in ten, but another choice of orbitals often changes a share by 10 to 60% of itself, and typically moves a centre by 0.1 eV, or by 0.3 for an early metal's d and 0.7 for a metal's p."}, "notes": ["Our DFT code projects the states on free atoms' orbitals, made orthogonal by Löwdin's method, and our own script averages over energy, so counts and shares are approximate.", "A shell's centre is the mean energy of the middle 80% of its filled states, over all its element's atoms, and its marks are the means around their 10% and 90% points. Its count includes its share of the bonds, so a formally empty shell has one too.", "What a shell has below the lowest energy that is counted, as in the 2s bands of N, O and F, is left out, so its count can be short.", "In our tests against measurement (in arXiv:1505.05245 and arXiv:2007.11150), r²SCAN put the d states of Zn and Cd 1.6 to 3.2 eV too high.", "Energies are from the valence-band top, and states are counted down to −12 eV, or −17 for Zn 3d. A shell may have gaps between its marks, so its centre is a mean and needn't be a level. Weight in a distant band can pull a mark far out, and the centre too.", "The shares of the highest filled and the lowest empty state are means over any states that are degenerate with them. Those within 0.3 eV can differ, since a flatter band nearby can outweigh that state.", "The d shell of Sc is wide enough to take in part of the neighbours' states, so its weight in the filled states can be too high.", "The remaining notes are on the crystal's structure and ground state.", "r²SCAN puts Cu's and Ag's filled d levels too high, so such a compound's gap is typically 1 to 2 eV too narrow, and can close."], "caution": "Some of these results are doubtful; see the notes after them.", "values": {"filled_shells": {"Ag 4d": {"electrons_per_atom": 10.0, "centre_eV": -0.89, "lower_mark_eV": -2.3, "upper_mark_eV": -0.3}, "Zn 3d": {"electrons_per_atom": 10.0, "centre_eV": -3.83, "lower_mark_eV": -5.7, "upper_mark_eV": -1.8}, "Sc 3d": {"electrons_per_atom": 1.0, "centre_eV": -4.75, "lower_mark_eV": -5.8, "upper_mark_eV": -2.6}, "F 2p": {"electrons_per_atom": 5.7, "centre_eV": -4.05, "lower_mark_eV": -5.5, "upper_mark_eV": -2.2}}, "shares_within_0.3_eV_of_the_valence_band_top_percent": {"Ag 4d": 82, "F 2p": 16, "Sc 3d": 1, "the rest": 2}, "shares_within_0.3_eV_of_the_conduction_band_bottom_percent": {"F 2p": 4, "Sc 3d": 1, "the rest": 94}, "shares_of_the_highest_filled_state_percent": {"Ag 4d": 80, "F 2p": 18, "the rest": 1}, "shares_of_the_lowest_empty_state_percent": {"F 2p": 2, "Sc 3d": 1, "the rest": 96}}, "structure": {"cell": {"a": 7.445, "b": 10.61, "c": 7.785}, "sites": [["Ag", "4c", 0.2431, 0, 0], ["Ag", "4d", 0, 0.2635, 0.2146], ["Zn", "4c", 0.2477, 0, 0.4661], ["Sc", "4d", 0, 0.2485, 0.7186], ["F", "2a", 0, 0, 0.3762], ["F", "2b", 0, 0.5, 0.0489], ["F", "4d", 0, 0.1552, 0.948], ["F", "4d", 0, 0.3474, 0.4932], ["F", "8e", 0.1979, 0.133, 0.6458], ["F", "8e", 0.1999, 0.3663, 0.7857]], "relaxed_in": "r²SCAN", "starting_structure": "a calculated one from the Materials Cloud three-dimensional crystals database, as copied in the data set Massive Atomic Diversity"}, "ground_state": {"method": "r²SCAN", "program": "our DFT code", "energy_above_hull_meV_per_atom": 12, "magnetic_order": "none"}, "notes_on_the_results": {"notes": ["The rest of the states lies in shells that aren't named, such as most elements' outer s, or in no orbital, as between the atoms. At the conduction-band bottom it is so large that the named shells are a poor description. Most metals' empty p shells aren't projected on, so their neighbours' counts and shares take in part of that weight."]}, "run_times": {"this_property": ["Our DFT code, r²SCAN single point with density of states (22 atoms, 4×4×4 k-mesh, 9×9×9 k-mesh for the density of states): 52 s on 16 vCPUs (AMD EPYC)."]}}